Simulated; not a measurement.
{"formula": "CrN", "space_group": "Cmcm", "property": "surface energy and band edges", "of": {"face": "(1 1 1)", "terminations": ["N, with Cr at 0.20 Å beneath it as cut", "Cr, with N at 0.91 Å beneath it as cut"]}, "method": {"name": "r²SCAN on a slab", "program": "dft"}, "notes": ["The slab's two sides differ, so its energy and stress are their means, and any pair of numbers is in the order of the terminations.", "The slab is bare and stoichiometric. A learned potential (PET-OMat) chose its cut.", "The remaining notes are on the crystal's structure and ground state.", "The crystal's structure is within 0.1 Å of space group P6_3/mmc.", "r²SCAN can choose the wrong magnetic order, or give one to a crystal that really has none."], "caution": "Some of these results are doubtful; see the notes after them.", "structure": {"cell": {"a": 2.844, "b": 4.992, "c": 4.983}, "sites": [["Cr", "4a", 0, 0, 0], ["N", "4c", 0, 0.3297, 0.25]], "relaxed_in": "r²SCAN", "starting_structure": "a calculated one from the Open Quantum Materials Database", "slab": {"atoms": 128, "thickness_A": 17.9, "surface_cell": {"a": 5.69, "b": 11.15, "gamma": 90.0}}}, "values": {"mean_surface_energy_J_per_m2": null, "ionisation_energy_eV": null, "electron_affinity_eV": null}, "ground_state": {"method": "r²SCAN", "program": "dft", "energy_above_hull_meV_per_atom": 22, "magnetic_order": "antiferromagnetic"}, "notes_on_the_results": {"notes": ["As cut, the slab has an electric field inside, from a polar cut or from charge that passes between its sides, and it wasn't relaxed. Another termination of this face needn't have one. Such a field tilts a slab's levels, and makes its energy depend on its thickness. So its figures are unreliable, and none is given as a value.", "The cut breaks 31.5 Cr–N (2.07 to 2.08 Å) and 6.3 Cr–Cr (2.49 Å) bonds per nm², besides 25.2 Cr–Cr (2.82 to 2.93 Å) contacts, for the two new faces together.", "The remaining notes are on the crystal's structure and ground state.", "The crystal's relaxation began in space group Pnma with 8 atoms in the primitive cell, and ended within 0.03 Å of the higher symmetry of space group Cmcm.", "The crystal lies 22 meV per atom above another structure of this formula, a measured one (COD 9016422) in space group Fm-3m.", "In its magnetic order, a distortion shifts atoms by up to 0.06 Å, which is averaged out in the structure that is given.", "Without a U, the gap in r²SCAN of a compound with moments on an open d shell can be several times too narrow."], "on_the_method": {"known_error": "None applies, since it gives no value."}}, "run_times": {"this_property": ["The learned potential PET-OMat, first guess at the structure, which DFT may not use (16 atoms): 9 s on 4 vCPUs (AMD EPYC).", "The learned potential PET-OMat, screening and relaxations of candidate slabs, 4 runs: from 65 s (at most 96 atoms, 1 face) to 6.5 min (at most 200 atoms, 5 faces) on 16 vCPUs (AMD EPYC), summing to 15 min.", "r²SCAN relaxation in a fixed cell, 6 runs (spin-polarised, cell with vacuum): from 29 s (48 atoms, 12 k-points, 7 steps) to 4.0 min (96 atoms, 16 k-points, 7 steps) on 16 vCPUs (AMD EPYC), summing to 9.0 min.", "r²SCAN single point, 13 runs (spin-polarised): from 11 s (16 atoms, 240 k-points) to 13 min (128 atoms, 50 k-points, cell with vacuum) on 16 vCPUs (AMD EPYC), summing to 26 min.", "r²SCAN single point, 3 runs (16 atoms, spin-polarised): from 15 s (88 k-points) to 22 s (200 k-points) on 4 vCPUs (AMD EPYC), summing to 57 s.", "r²SCAN single point with band energies, 3 runs (spin-polarised, cell with vacuum): from 1.7 min (80 atoms, 30 k-points, bands at 28 k-points) to 4.3 min (128 atoms, 15 k-points, bands at 22 k-points) on 16 vCPUs (AMD EPYC), summing to 9.5 min.", "r²SCAN single point with band energies (16 atoms, 54 k-points, bands at 1 k-point, spin-polarised): 8 s on 4 vCPUs (AMD EPYC).", "HSE06 single point with band energies (16 atoms, 54 k-points, bands at 5 k-points, spin-polarised): 23 s on 16 vCPUs (AMD EPYC).", "HSE06 single point, 3 runs (spin-polarised, cell with vacuum): from 3.6 min (48 atoms, 12 k-points) to 9.5 min (80 atoms, 6 k-points) on 16 vCPUs (AMD EPYC), summing to 19 min.", "Together these used 21 vCPU-hours.", "These runs were for 4 cuts of its faces together."]}}